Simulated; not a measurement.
{"formula": "LaIn3Se6", "space_group": "P2_1/m", "property": "relaxed structure and formation energy", "method": {"name": "r²SCAN+rVV10", "program": "dft"}, "notes": ["A learned potential took the relaxation's first steps, and DFT finished it. No distortion of lower symmetry was looked for, except any that an order of spins or orbitals brings, so the crystal may be unstable against one.", "The hull is built from a list of measured and predicted phases of these elements, in the same method. Most of those were relaxed by a learned potential and then loosely by DFT, which in a few left the potential's cell as it was.", "A label such as In1 counts that element's sites, in the structure's order.", "The formation energy is relative to double hcp La, fcc In and trigonal Se.", "Our list of phases has no other structure of this formula, so none was compared."], "caution": "Some of these results are doubtful; see the notes after them.", "structure": {"cell": {"a": 11.528, "b": 4.077, "c": 11.838, "beta": 113.28}, "sites": [["La", "2e", 0.2107, 0.25, 0.0582], ["In", "2e", 0.3319, 0.25, 0.4503], ["In", "2e", 0.6019, 0.25, 0.1712], ["In", "2e", 0.9771, 0.25, 0.704], ["Se", "2e", 0.1024, 0.25, 0.4552], ["Se", "2e", 0.2362, 0.25, 0.7928], ["Se", "2e", 0.5569, 0.25, 0.3909], ["Se", "2e", 0.5812, 0.25, 0.926], ["Se", "2e", 0.754, 0.25, 0.7324], ["Se", "2e", 0.9656, 0.25, 0.1065]], "relaxed_in": "r²SCAN+rVV10", "before_relaxation": {"source": "a calculated one from the Alexandria database", "space_group": "P2_1/m", "cell": {"a": 11.6, "b": 4.143, "c": 12.011, "beta": 112.82}, "sites": [["La", "2e", 0.2085, 0.25, 0.0567], ["In", "2e", 0.3328, 0.25, 0.447], ["In", "2e", 0.6005, 0.25, 0.1698], ["In", "2e", 0.977, 0.25, 0.7047], ["Se", "2e", 0.1018, 0.25, 0.453], ["Se", "2e", 0.2369, 0.25, 0.7966], ["Se", "2e", 0.5584, 0.25, 0.394], ["Se", "2e", 0.5833, 0.25, 0.9271], ["Se", "2e", 0.7561, 0.25, 0.7367], ["Se", "2e", 0.9639, 0.25, 0.104]]}}, "values": {"formation_energy_eV_per_atom": -1.077, "energy_above_hull_meV_per_atom": 24, "cohesive_energy_eV_per_atom": 3.91, "band_gap_eV": 0.71, "gap_is_direct": false, "least_direct_gap_eV": 0.8, "density_g_per_cm3": 6.22, "volume_Å3_per_atom": 25.55, "magnetic_order": "none", "dimensions_of_bonding": 3, "is_polar": false, "nearest_neighbours_Å": {"In–Se": 2.67, "La–Se": 2.99}, "neighbours": {"La": "8 Se at 2.99 to 3.27 Å", "In1, In2 and In3": "6 Se at 2.67 to 2.94 Å [InSe₆ octahedron, uneven bonds, angles 80 to 107°]", "Se1": "3 In (1 at 2.67 and 2 at 2.68 Å)", "Se2": "3 In (2 at 2.68 and 1 at 2.75 Å) and 1 La at 3.27 Å", "Se3": "4 In (2 at 2.73, 1 at 2.85 and 1 at 2.94 Å)", "Se4 and Se5": "3 In at 2.72 to 2.85 Å and 2 La at 3.10 to 3.11 Å", "Se6": "2 In at 2.91 Å and 3 La (2 at 2.99 and 1 at 3.10 Å)"}, "shortest_distances_of_other_pairs_Å": {"In–In": 3.88, "La–In": 3.99}, "lowest_mixture_of_other_formulas": [{"formula": "In2Se3", "space_group": "I4_1/amd", "share_of_atoms": 0.667, "formation_energy_eV_per_atom": -0.674, "structure_is_by_analogy": true}, {"formula": "La3InSe6", "space_group": "Pnnm", "share_of_atoms": 0.333, "formation_energy_eV_per_atom": -1.953, "structure_is_by_analogy": true}], "energy_above_that_mixture_meV_per_atom": 24}, "notes_on_the_results": {"notes": ["Through its 8 Se, La shares faces with 2 La and 1 In, edges with 2 La and 6 In, and corners with 6 In. Through its 6 Se, In1 shares edges with 1 La and 6 In, and corners with 2 La and 3 In (In–Se–In 115 to 136°). Through its 6 Se, In2 shares edges with 3 La and 4 In, and corners with 2 La and 5 In (In–Se–In 115 to 136°). Through its 6 Se, In3 shares a face with 1 La, edges with 2 La and 4 In, and corners with 2 La and 2 In (In–Se–In 130°).", "No moments survive from a start with parallel spins.", "The band gap is indirect, from a point near k = (0.45, 0.17, 0.01) to Γ. The least direct gap lies at Γ. Here k is in the reciprocal axes of the conventional cell.", "At its size, the gap in r²SCAN+rVV10 is typically 20 to 40% too narrow, by our tests, and can be under half the real one."], "on_the_method": {"known_error": "On compounds with a large volume per atom in our tests, it missed measured formation enthalpies by 0.06 eV per atom and volumes by 1.7% on average. Its competing phases and elements may have used any of our builds. Put on one zero, their energies agreed within 0.13 meV per atom in nine of ten, but about one magnetic run in fifty ended in another state."}}, "run_times": {"relaxation_and_ground_state": ["The learned potential PET-MAD, first guess at the structure, which DFT may not use (20 atoms): 15 s on 4 vCPUs (AMD EPYC).", "r²SCAN+rVV10 single point, 3 runs (20 atoms): from 8 s (18 k-points, spin-polarised) to 21 s (128 k-points) on 16 vCPUs (AMD EPYC), summing to 44 s.", "r²SCAN+rVV10 relaxation (20 atoms, 40 k-points, 6 steps): 24 s on 16 vCPUs (AMD EPYC).", "r²SCAN+rVV10 single point with band energies, 3 runs (20 atoms, 48 k-points): from 14 s (bands at 15 k-points) to 23 s (bands at 99 k-points) on 16 vCPUs (AMD EPYC), summing to 53 s.", "Together these used 33 vCPU-minutes."]}}